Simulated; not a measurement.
{"formula": "V3Co20B6", "space_group": "Fm-3m", "property": "electric field gradients and quadrupole couplings", "method": {"name": "r²SCAN", "program": "dft", "known_error": "In our tests on 74 crystals, none a known magnet or with a U, 83 quadrupole couplings lay typically 10% from the measured ones, but small ones can be far off, and in four salts with nearly degenerate d orbitals Fe's Mössbauer splittings were mostly 1.6 to 3 times too large."}, "notes": ["The gradients are for atoms at rest. Vzz is the tensor's principal value of largest size. A coupling is the size of eQVzz/h, for the isotope's tabulated quadrupole moment Q (Stone, IAEA, INDC(NDS)-0833, 2021). A site's number counts its element's sites in the structure's order.", "The gradients are those of the magnetic state, whose order, uneven filling of the orbitals or slight distortion can give a site a gradient or an asymmetry that the structure's symmetry forbids. Where it makes a site's atoms differ, the largest is given. An NQR line leaves out the hyperfine field of that order, which would split it.", "The remaining notes are on the crystal's structure and ground state.", "r²SCAN puts the magnetic metals Cr, Fe and Co too low in energy beside many of their compounds, so one that has been made can seem unstable, most of all where that element is among its competing phases.", "r²SCAN can give a metal moments that are too large, or that the real one lacks, and can choose the wrong order."], "caution": "Some of these results are doubtful; see the notes after them.", "structure": {"cell": {"a": 10.376}, "sites": [["V", "4a", 0, 0, 0], ["V", "8c", 0.25, 0.25, 0.25], ["Co", "32f", 0.3804, 0.3804, 0.3804], ["Co", "48h", 0, 0.1717, 0.1717], ["B", "24e", 0.2723, 0, 0]], "relaxed_in": "r²SCAN", "starting_structure": "a calculated one from the Materials Project"}, "values": {"sites": {"V1": {"Vzz_1e21_V_per_m2": 0.0}, "V2": {"Vzz_1e21_V_per_m2": 0.0}, "Co1": {"Vzz_1e21_V_per_m2": 2.64, "asymmetry": 0.0, "isotope": "59Co", "quadrupole_coupling_size_MHz": 26.9, "highest_NQR_line_MHz": 5.75}, "Co2": {"Vzz_1e21_V_per_m2": 4.87, "asymmetry": 0.65, "isotope": "59Co", "quadrupole_coupling_size_MHz": 49.5, "highest_NQR_line_MHz": 10.1}, "B": {"Vzz_1e21_V_per_m2": 0.34, "asymmetry": 0.0, "Vzz_axis": "along ⟨100⟩", "isotope": "11B", "quadrupole_coupling_size_MHz": 0.335, "highest_NQR_line_MHz": 0.167}}}, "ground_state": {"method": "r²SCAN", "program": "dft", "energy_above_hull_meV_per_atom": 66, "magnetic_order": "ferrimagnetic"}, "notes_on_the_results": {"notes": ["Among the atoms of B, Vzz lies along 3 different directions.", "By Löwdin's projections, B's p orbital along the axis of Vzz holds 0.97 electrons, and the two across it 1.01 each on average. These counts move charge from anions to cations, so they compare only between sites with like neighbours, and to about 0.03 electron. In our tests an imbalance of under 0.2 electron followed the gradient poorly.", "At Co1 and Co2, a coarser mesh of k-points may change the gradient by up to a quarter, or by 0.04 × 10²¹ V/m² where it is small."]}, "run_times": {"this_property": ["r²SCAN single point with electric field gradients, 2 runs (29 atoms, spin-polarised): 35 s (7×7×7 k-mesh) and 42 s (6×6×6 k-mesh) on 16 vCPUs (AMD EPYC).", "r²SCAN single point (29 atoms, 7×7×7 k-mesh, spin-polarised): 42 s on 16 vCPUs (AMD EPYC).", "Together these used 32 vCPU-minutes."]}}